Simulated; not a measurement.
{"formula": "Cs2NaAlF6", "space_group": "R-3m", "property": "orbital make-up of the electronic states", "method": {"name": "r²SCAN, with Löwdin's projections of the states", "program": "our DFT code", "known_error": "In our tests on 61 crystals, our DFT code and VASP agreed within 0.05 eV on a centre and 1 point on a share nine times in ten, but another choice of orbitals often changes a share by 10 to 60% of itself, and typically moves a centre by 0.1 eV, or by 0.3 for an early metal's d and 0.7 for a metal's p."}, "notes": ["Our DFT code projects the states on free atoms' orbitals, made orthogonal by Löwdin's method, and our own script averages over energy, so counts and shares are approximate.", "A shell's centre is the mean energy of the middle 80% of its filled states, over all its element's atoms, and its marks are the means around their 10% and 90% points. Its count includes its share of the bonds, so a formally empty shell has one too.", "What a shell has below the lowest energy that is counted, as in the 2s bands of N, O and F, is left out, so its count can be short.", "Energies are from the valence-band top, and states are counted down to −12 eV, or −17 for Cs 5p. A shell may have gaps between its marks, so its centre is a mean and needn't be a level. Weight in a distant band can pull a mark far out, and the centre too.", "The shares of the highest filled and the lowest empty state are means over any states that are degenerate with them. Those within 0.3 eV can differ, since a flatter band nearby can outweigh that state.", "The empty d shell of Cs isn't projected on, so the other atoms' shares take in part of that weight.", "These states are calculated without spin–orbit coupling, which would split Cs 5p.", "The remaining notes are on the crystal's structure and ground state.", "The gap of a halide in r²SCAN is typically 25 to 35% too narrow, by our tests."], "caution": "Some of these results are doubtful; see the notes after them.", "structure": {"cell": {"a": 6.168, "c": 29.746}, "sites": [["Cs", "6c", 0, 0, 0.128], ["Cs", "6c", 0, 0, 0.2808], ["Na", "6c", 0, 0, 0.402], ["Al", "3a", 0, 0, 0], ["Al", "3b", 0, 0, 0.5], ["F", "18h", 0.1368, 0.8632, 0.4635], ["F", "18h", 0.1411, 0.8589, 0.035]], "relaxed_in": "r²SCAN", "starting_structure": "a measured one from the Crystallography Open Database"}, "values": {"filled_shells": {"Cs 5p": {"electrons_per_atom": 5.9, "centre_eV": -4.29, "lower_mark_eV": -4.7, "upper_mark_eV": -2.5}, "Al 3p": {"electrons_per_atom": 0.5, "centre_eV": -2.73, "lower_mark_eV": -4.4, "upper_mark_eV": -1.9}, "F 2p": {"electrons_per_atom": 5.8, "centre_eV": -1.17, "lower_mark_eV": -3.1, "upper_mark_eV": -0.1}}, "shares_within_0.3_eV_of_the_valence_band_top_percent": {"F 2p": 97, "the rest": 3}, "shares_within_0.3_eV_of_the_conduction_band_bottom_percent": {"F 2p": 1, "the rest": 98}, "shares_of_the_highest_filled_state_percent": {"F 2p": 97, "the rest": 3}, "shares_of_the_lowest_empty_state_percent": {"the rest": 100}}, "ground_state": {"method": "r²SCAN", "program": "our DFT code", "energy_above_hull_meV_per_atom": 0, "magnetic_order": "none"}, "notes_on_the_results": {"notes": ["The highest energy at which Cs 5p holds most of the states is −3.79 eV, and the next band begins 0.10 eV above that.", "The rest of the states lies in shells that aren't named, such as most elements' outer s, or in no orbital, as between the atoms. At the conduction-band bottom it is so large that the named shells are a poor description. Most metals' empty p shells aren't projected on, so their neighbours' counts and shares take in part of that weight.", "The remaining notes are on the crystal's structure and ground state.", "Learned potentials relaxed some other structures of this formula and put them higher, and DFT didn't calculate them, so one may still be lower."]}, "run_times": {"this_property": ["Our DFT code, r²SCAN single point with density of states (20 atoms, 5×5×5 k-mesh, 11×11×11 k-mesh for the density of states): 23 s on 16 vCPUs (AMD EPYC)."]}}